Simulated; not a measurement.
{"fragment": "Co(CO)", "formula": "CoCO", "face": "CoSi(100)", "about": "Part of a network of reactions for the thermal atomic layer deposition of CoSi on itself. The slab was cut from the crystal at rev-vdW-DF2's lattice (a = 4.419 Å), and is 7.5 Å thick, with its lowest 50% of atoms held and Co and Si outermost. In rev-vdW-DF2 it had the lowest surface energy, by only 1 to 3%, of 29 endings of 6 low-index faces that aren't polar, each in its smallest cell, at chemical potentials midway between those of the film's equilibria with its two neighbouring solids. In rev-vdW-DF2's tests of this slab with Cl, CO and an adatom, a finer k-mesh than the energies' moved an energy of adsorption by up to 0.008 eV (0.5%), a wider cell (where the site was the same) by 0.005 eV (0.3%), and more held layers by 0.01 eV (0.7%), where the percentages are of those energies' mean size. The clean slab has no moment in rev-vdW-DF2, but r²SCAN+rVV10 has a magnetic state that is 20 meV an atom lower, which isn't used.", "method": "Plane-wave PAW DFT. rev-vdW-DF2 made the structures and vibrations, from starts that learned potentials proposed, and r²SCAN+rVV10, optB88-vdW and RPBE are single points on those structures. optB88-vdW is close kin to rev-vdW-DF2, so their agreement shows little, and RPBE has no dispersion, so it binds large fragments too weakly. A star marks what is adsorbed. Each fragment is alone in its cell on a clean face, where a film that grows is crowded and rough. Energies are electronic, with no zero-point energy unless they say so. The slab is Co48Si48, with its lowest 48 atoms held, in a cell of 1.17 nm² by 25 Å, with a dipole correction. Its k-mesh is 2×2 shifted for structures and 3×3 for energies, which are extrapolated from a Gaussian smearing of 0.2 eV. Each energy had a search for lower electronic states. rev-vdW-DF2's also tested for a magnet, and the other methods have spin only where it found one. Free molecules and solids were relaxed in rev-vdW-DF2 too, in cells and meshes of their own, and each method has one cutoff for them and the slab. Atoms count as bonded within 1.22 times the sum of their covalent radii plus 0.1 Å, and hollows of different stacking aren't told apart. Wavenumbers are with the slab held still, so by the reduced mass the stretch of a bond to one of its atoms is too low, by up to about half where that atom is much the lighter.", "search": "The learned potential PET-MAD relaxed 112 starts, which were made by docking it at random sites. It then tried 64 changes to the lowest. Another learned potential relaxed 144 more starts. DFT relaxed 6 of the proposed structures.", "known_errors": ["Against 9 binding energies of H, O and small molecules on Ru, Rh and Ir, derived from measurements, the mean absolute error was 0.33 eV (29% of the mean size) in rev-vdW-DF2, 0.49 (43%) in r²SCAN+rVV10, 0.33 (29%) in optB88-vdW and 0.29 (25%) in RPBE. In rev-vdW-DF2, all of them were too strong. RPBE's error is mostly that of NH₃ and two alkanes, which it binds too weakly or not at all. In rev-vdW-DF2, 7 differences between them of over 0.2 eV (0.61 on average) were 25% off, and 100% had the right sign. So rev-vdW-DF2 missed our pass mark (0.2 eV and 25%, with differences under 50% off and 85% right in sign). Trends between faces are barely tested. No measured case had a halogen, a precursor or a large ligand, or was on Mo or a compound.", "In all 26 whole reactions that were checked against tabulated enthalpies (of metal halides, carbonyls and RuO₄), all four methods put the way from the gaseous precursor to the film too far uphill, by a mean 1.6 to 1.9 eV a molecule (47% to 57% of the mean size). Their spread doesn't show this error, and how it's shared among the steps is unknown.", "A random 75 early fragments were searched again, about three times as hard and from another seed. In rev-vdW-DF2 that found a state over 0.1 eV lower (3% of a mean formation energy) in 6 of them, by at most 0.8 eV. The larger ones among them had had about 50 to 65 starts on PET-MAD, where later ones have 112."], "formation_energy_eV": {"reaction": "Co(solid) + CH4(g) + H2O(g) → Co(CO)* + 3 H2(g)", "rev-vdW-DF2": 1.7, "optB88-vdW": 1.61, "RPBE": 1.96, "range": "0.35 eV, 20% of their mean size (0.09 eV without RPBE)", "signs": "agree"}, "in_rev-vdW-DF2": {"bonded": "Co to 3 Co and 2 Si; C to 1 Co", "bonds_to_the_slab_Å": {"Co1–Si(s)": [2.19, 2.19], "Co1–Co(s)": [2.51, 2.57, 2.76], "C2–Co(s)": [1.78]}, "own_bonds_Å": {"Co1–C2": 2.0, "C2–O3": 1.18}, "bader_charge_e": -0.52, "bader_charges_e": {"Co1": -0.12, "C2": 0.68, "O3": -1.09}, "work_function_eV": {"clean": 4.79, "with_it": 4.97}, "d_band_centre_of_the_bonded_atoms_when_clean_eV": -1.15, "moment_of_the_cell_μB": 0.92, "largest_move_of_a_slab_atom_Å": 0.23, "wavenumbers_cm-1": "53 71 172 180 235 306 401 424 1811", "poses_and_their_eV_above_it_on_the_structures_mesh": [["Co to 3 Co and 2 Si; C to 1 Co", 0.0], ["Co to 3 Co and 2 Si", 0.01], ["Co to 3 Co and 2 Si; C to 1 Co", 0.03], ["Co to 3 Co and 2 Si; C to 1 Co", 0.05]], "structure_Å": "Co1 0.00 0.00 1.13; C2 1.81 0.48 1.83; O3 1.74 0.38 3.01; Co(s) -1.60 0.17 -0.87; Si(s) 0.56 -0.83 -0.82; Si(s) -0.09 1.91 0.06; Co(s) 2.21 0.63 0.10; Co(s) -0.98 -2.31 -0.03"}, "notes_on_the_results": {"doubts": ["It has a moment, but r²SCAN+rVV10 would make the whole slab a magnet. So that method ran without spin, and its energy includes rev-vdW-DF2's change with spin, of -0.05 eV.", "The solid metal has r²SCAN+rVV10's own change with spin, which is larger than rev-vdW-DF2's. So no energy against it is given in that method where the surface takes rev-vdW-DF2's."]}, "run_times": ["a search for a fragment's poses with the learned potential PET-MAD (99 atoms): 871 s on 16 vCPUs (AMD EPYC).", "relaxations with a learned potential, and not DFT (99 atoms): 19 s on one shared H100.", "rev-vdW-DF2 relaxation of a slab, 7 runs (96 to 99 atoms): 26 to 662 s each on 16 vCPUs (AMD EPYC).", "rev-vdW-DF2 single point on a slab, with a search for lower electronic states, 5 runs (96 to 99 atoms): 18 to 670 s each on 16 vCPUs (AMD EPYC).", "r²SCAN+rVV10 single point on a slab, with a search for lower electronic states, 2 runs (96 to 99 atoms): 173 to 217 s each on 16 vCPUs (AMD EPYC).", "optB88-vdW single point on a slab, with a search for lower electronic states, 2 runs (96 to 99 atoms): 42 to 3,383 s each on 16 vCPUs (AMD EPYC, Intel Xeon).", "RPBE single point on a slab, with a search for lower electronic states, 2 runs (96 to 99 atoms): 36 to 1,164 s each on 16 vCPUs (AMD EPYC).", "rev-vdW-DF2 force constants of an adsorbate by finite differences in the DFT code (99 atoms): 859 s on 16 vCPUs (AMD EPYC)."]}